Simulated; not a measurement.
{"formula": "Ba3Si4P6", "space_group": "P2_1/m", "property": "electric field gradients and quadrupole couplings", "method": {"name": "r²SCAN", "program": "dft", "known_error": "In our tests on 74 crystals, 83 quadrupole couplings of various elements lay typically 10% from the measured ones, and within 25% four times in five, though small ones can be far off."}, "notes": ["The gradients are for atoms at rest. Vzz is the tensor's principal value of largest size. A coupling is the size of eQVzz/h, for the isotope's tabulated quadrupole moment Q (Stone, IAEA, INDC(NDS)-0833, 2021). A site's number counts its element's sites in the structure's order."], "caution": "Some of these results are doubtful; see the notes after them.", "values": {"sites": {"Ba1": {"Vzz_1e21_V_per_m2": 6.35, "asymmetry": 0.58, "Vzz_axis": "along b (towards a neighbouring Ba)", "isotope": "137Ba", "quadrupole_coupling_size_MHz": 36.2, "highest_NQR_line_MHz": 19.1}, "Ba2": {"Vzz_1e21_V_per_m2": 6.65, "asymmetry": 0.29, "Vzz_axis": "along a", "isotope": "137Ba", "quadrupole_coupling_size_MHz": 37.9, "highest_NQR_line_MHz": 19.2}, "Ba3": {"Vzz_1e21_V_per_m2": 5.35, "asymmetry": 0.65, "Vzz_axis": "along a", "isotope": "137Ba", "quadrupole_coupling_size_MHz": 30.5, "highest_NQR_line_MHz": 16.3}, "Si1": {"Vzz_1e21_V_per_m2": -0.87, "asymmetry": 0.94}, "Si2": {"Vzz_1e21_V_per_m2": -0.82, "asymmetry": 0.89}, "Si3": {"Vzz_1e21_V_per_m2": -1.44, "asymmetry": 0.33}, "P1": {"Vzz_1e21_V_per_m2": 7.11, "asymmetry": 0.68}, "P2": {"Vzz_1e21_V_per_m2": 7.09, "asymmetry": 0.93}, "P3": {"Vzz_1e21_V_per_m2": -6.43, "asymmetry": 0.66}, "P4": {"Vzz_1e21_V_per_m2": -6.42, "asymmetry": 0.67}}}, "structure": {"cell": {"a": 7.549, "b": 7.334, "c": 11.596, "beta": 99.35}, "sites": [["Ba", "2e", 0.0016, 0.25, 0.0065], ["Ba", "2e", 0.4123, 0.25, 0.6478], ["Ba", "2e", 0.9084, 0.25, 0.6373], ["Si", "2e", 0.3229, 0.25, 0.2974], ["Si", "2e", 0.8261, 0.25, 0.2973], ["Si", "4f", 0.4773, 0.5786, 0.9098], ["P", "2e", 0.1035, 0.25, 0.4129], ["P", "2e", 0.6032, 0.25, 0.4133], ["P", "4f", 0.2025, 0.5021, 0.8177], ["P", "4f", 0.2938, 0.0023, 0.1823]], "relaxed_in": "r²SCAN", "starting_structure": "a measured one from the Crystallography Open Database"}, "ground_state": {"method": "r²SCAN", "program": "dft", "energy_above_hull_meV_per_atom": 0, "magnetic_order": "none"}, "notes_on_the_results": {"notes": ["Where the asymmetry is near 1, Vzz's sign and axis say little.", "The remaining notes are on the crystal's structure and ground state.", "At its size, the gap in r²SCAN is typically 20 to 40% too narrow, by our tests, and can be under half the real one."]}, "run_times": {"this_property": ["r²SCAN single point with electric field gradients (26 atoms, 60 k-points): 17 s on 16 vCPUs (Intel Xeon)."]}}